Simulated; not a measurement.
{"formula": "LiPdIrF6", "space_group": "P-31c", "property": "band gap", "method": {"name": "HSE06, without phonons or spin–orbit coupling", "program": "dft", "known_error": "In our one test on a magnet of a 4d or 5d metal HSE06's gap was about 2 eV wider than the measured one, and in 44 magnetic insulators of 3d metals it missed by 0.7 eV on average."}, "notes": ["Excitations within a partly filled d shell can absorb light far below this gap.", "Spin–orbit coupling, which is left out, may change this gap.", "The remaining notes are on the crystal's structure and ground state.", "r²SCAN can choose the wrong magnetic order, or give one to a crystal that really has none."], "structure": {"cell": {"a": 5.178, "c": 9.323}, "sites": [["Li", "2c", "1/3", "2/3", 0.25], ["Pd", "2b", 0, 0, 0], ["Ir", "2d", "2/3", "1/3", 0.25], ["F", "12i", -0.0002, 0.3491, 0.6346]], "relaxed_in": "r²SCAN", "starting_structure": "a calculated one from the Alexandria database"}, "values": {"band_gap_eV": 2.51, "gap_type": "indirect, but nearly direct", "valence_top_at": "A", "conduction_bottom_at": "M", "least_direct_gap_eV": 2.54, "least_direct_gap_at": "L", "band_gap_with_spin_orbit_eV": null}, "ground_state": {"method": "r²SCAN", "program": "dft", "energy_above_hull_meV_per_atom": 16, "band_gap_eV": 1.16, "band_gap_with_spin_orbit_eV": 0.79, "magnetic_order": "antiferromagnetic"}, "notes_on_the_results": {"notes": ["HSE06 with spin–orbit coupling isn't set up here for magnets. The change that the coupling makes in r²SCAN would leave a gap of 2.14 eV, but what it does to this partly filled shell there needn't hold in HSE06."]}, "run_times": {"this_property": ["HSE06 single point with band energies (18 atoms, 48 k-points, bands at 2 k-points, spin-polarised): 36 s on 16 vCPUs (AMD EPYC)."]}}